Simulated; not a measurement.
{"formula": "La2CoCuZn", "space_group": "P2_1/m", "property": "relaxed structure and formation energy", "method": {"name": "r²SCAN", "program": "dft", "known_error": "On alloys and other crystals with few anions or none in our tests, it missed measured formation enthalpies by 0.05 eV per atom and volumes by 1.5% on average. Its competing phases and elements may have used any of our builds. Put on one zero, their energies agreed within 0.13 meV per atom in nine of ten, but about one magnetic run in fifty ended in another state."}, "notes": ["DFT took every step of the relaxation. No distortion of lower symmetry was looked for, except any that an order of spins or orbitals brings, so the crystal may be unstable against one.", "The hull is built from a list of measured and predicted phases of these elements, in the same method. Most of those were relaxed by a learned potential and then loosely by DFT, which in a few left the potential's cell as it was.", "In our tests the cohesive energies of 22 transition metals missed by 0.4 eV per atom on average, and a compound carries its elements' errors in proportion.", "The states at the Fermi level are averaged over about 0.1 eV.", "A label such as La1 counts that element's sites, in the structure's order.", "Our list of phases has no other structure of this formula, so none was compared.", "r²SCAN puts the magnetic metals Cr, Fe and Co too low in energy beside many of their compounds, so one that has been made can seem unstable, most of all where that element is among its competing phases. In our tests, the formation energies of CoSb, Co₂P, Zr₂Co, HfCo₂, FeGe, FeSi and Cr₃Si lay about 0.1 to 0.2 eV per atom above measured ones, but those of Pt's alloys with Cr or Fe (CrPt₃, FePt, FePt₃ and Fe₃Pt) lay about as far below."], "caution": "Some of these results are doubtful; see the notes after them.", "structure": {"cell": {"a": 7.38, "b": 4.09, "c": 7.649, "beta": 110.37}, "sites": [["La", "2e", 0.0393, 0.25, 0.2208], ["La", "2e", 0.645, 0.25, 0.3741], ["Co", "2e", 0.1057, 0.25, 0.6206], ["Cu", "2e", 0.6582, 0.25, 0.8533], ["Zn", "2e", 0.3411, 0.25, 0.9457]], "relaxed_in": "r²SCAN", "before_relaxation": {"source": "a calculated one from the Alexandria database", "space_group": "P2_1/m", "cell": {"a": 7.43, "b": 4.107, "c": 7.714, "beta": 110.64}, "sites": [["La", "2e", 0.0372, 0.25, 0.2177], ["La", "2e", 0.6454, 0.25, 0.3778], ["Co", "2e", 0.1024, 0.25, 0.6163], ["Cu", "2e", 0.6613, 0.25, 0.8465], ["Zn", "2e", 0.3412, 0.25, 0.9445]]}}, "values": {"formation_energy_eV_per_atom": -0.114, "energy_above_hull_meV_per_atom": 92, "cohesive_energy_eV_per_atom": 3.7, "band_gap_eV": 0.0, "states_at_fermi_level_per_eV_per_atom": 0.69, "unenhanced_sommerfeld_coefficient_mJ_per_K2_per_mol_of_atoms": 1.61, "density_g_per_cm3": 7.14, "volume_Å3_per_atom": 21.65, "magnetic_order": "none", "dimensions_of_bonding": 3, "is_polar": false, "nearest_neighbours_Å": {"Co–Zn": 2.49, "Cu–Zn": 2.56, "La–Co": 2.74}, "neighbours": {"La1": "3 Co (2 at 2.78 and 1 at 2.92 Å), 3 Cu (1 at 3.21 and 2 at 3.22 Å), 3 Zn (2 at 3.35 and 1 at 3.56 Å) and 5 La (1 at 3.50, 2 at 3.77 and 2 at 3.82 Å)", "La2": "3 Co (2 at 2.74 and 1 at 3.26 Å, the nearest two 96° apart), 2 Cu at 3.08 Å, 3 Zn (2 at 3.22 and 1 at 3.26 Å) and 5 La (1 at 3.50, 2 at 3.77 and 2 at 3.92 Å) [1 more Cu at 3.63 Å]", "Co": "1 Zn at 2.49 Å, 6 La at 2.74 to 3.26 Å and 2 Co at 2.83 Å", "Cu": "3 Zn (2 at 2.56 and 1 at 2.67 Å) and 5 La (2 at 3.08, 1 at 3.21 and 2 at 3.22 Å)", "Zn": "1 Co at 2.49 Å, 3 Cu (2 at 2.56 and 1 at 2.67 Å), 2 Zn at 3.00 Å and 6 La at 3.22 to 3.56 Å [distorted cuboctahedron]"}, "shortest_distances_of_other_pairs_Å": {"Co–Cu": 3.84}, "lowest_mixture_of_other_formulas": [{"formula": "LaCo", "space_group": "P6_3/mmc", "share_of_atoms": 0.4, "formation_energy_eV_per_atom": -0.07, "structure_is_from": "our own calculations"}, {"formula": "LaCu2", "space_group": "P6/mmm", "share_of_atoms": 0.3, "formation_energy_eV_per_atom": -0.195, "structure_is_from": "the Materials Project"}, {"formula": "LaZn2", "space_group": "Imma", "share_of_atoms": 0.3, "formation_energy_eV_per_atom": -0.4, "structure_is_from": "the Materials Project"}], "energy_above_that_mixture_meV_per_atom": 92, "lower_form_from_a_second_start": {"space_group": "P2_1/m", "cell": {"a": 7.467, "b": 4.088, "c": 8.191, "beta": 114.75}, "sites": [["La", "2e", 0.0438, 0.25, 0.2064], ["La", "2e", 0.6153, 0.25, 0.3517], ["Co", "2e", 0.0641, 0.25, 0.5612], ["Cu", "2e", 0.6672, 0.25, 0.8852], ["Zn", "2e", 0.3333, 0.25, 0.927]]}}, "notes_on_the_results": {"notes": ["Started from a learned potential's guess instead, DFT relaxes the crystal into another form, with space group P2_1/m and 22.70 Å³ per atom, which is 36 meV per atom lower, and which the energy above the hull doesn't count. That form is antiferromagnetic, with moments of up to 1.54 μB within atomic spheres.", "Neighbours in that form: La1 has 3 Co (1 at 2.85 and 2 at 3.12 Å), 3 Cu (1 at 2.94 and 2 at 3.28 Å), 2 Zn at 3.27 Å and 8 La at 3.77 to 4.09 Å [1 more Zn at 3.75 Å]. La2 has 2 Cu at 2.99 Å, 3 Co (2 at 3.00 and 1 at 3.06 Å), 3 Zn (2 at 3.20 and 1 at 3.22 Å) and 8 La at 3.85 to 4.09 Å [1 more Cu at 4.00 Å]. Co has 2 Co at 2.30 Å (125° apart), 1 Zn at 2.82 Å and 6 La at 2.85 to 3.12 Å. Cu has 3 Zn (2 at 2.56 and 1 at 2.66 Å) and 5 La (1 at 2.94, 2 at 2.99 and 2 at 3.28 Å). Zn has 3 Cu (2 at 2.56 and 1 at 2.66 Å), 1 Co at 2.82 Å, 2 Zn at 3.05 Å and 5 La (2 at 3.20, 1 at 3.22 and 2 at 3.27 Å).", "The other values and the later notes are of the crystal, and not of that form.", "The formation energy is relative to double hcp La, ferromagnetic fcc Co (lower in r²SCAN than its usual form), fcc Cu and hcp Zn.", "No lower state came from starting with parallel or opposed spins."]}, "run_times": {"relaxation_and_ground_state": ["The learned potential PET-OMat, first guess at the structure, which DFT may not use (10 atoms): 10 s on 4 vCPUs (AMD EPYC).", "r²SCAN single point, 7 runs (10 atoms): from 20 s (200 k-points, light settings) to 37 s (48 k-points, spin-polarised) on 4 vCPUs (AMD EPYC), summing to 3.0 min.", "r²SCAN single point, 26 runs: from 15 s (10 atoms, 384 k-points) to 92 s (20 atoms, 120 k-points, spin-polarised, light settings) on 16 vCPUs (AMD EPYC), summing to 18 min.", "r²SCAN relaxation, 5 runs (10 atoms): from 19 s (180 k-points, 6 steps) to 70 s (180 k-points, spin-polarised, 11 steps) on 16 vCPUs (AMD EPYC), summing to 2.8 min.", "r²SCAN single point with band energies (10 atoms, 200 k-points, bands at 302 k-points): 20 s on 16 vCPUs (AMD EPYC).", "Together these used 5.7 vCPU-hours."]}}